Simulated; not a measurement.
{"fragment": "cyclo[CCCH(O)CHCHCH]", "formula": "C6H4O", "face": "Ir(211)", "about": "Part of a network of reactions for the thermal atomic layer deposition of Ir on itself. The slab was cut from the crystal at rev-vdW-DF2's lattice (a = 3.859 Å), and is 8.5 Å thick, with its lowest 50% of atoms held. It has (111) terraces three atoms wide, between (100) steps. In rev-vdW-DF2's tests of this slab with Cl, CO and an adatom, a finer k-mesh than the energies' moved an energy of adsorption by up to 0.008 eV (0.4%), a wider cell (where the site was the same) by 0.009 eV (0.5%), and more held layers by 0.02 eV (1.2%), where the percentages are of those energies' mean size.", "method": "Plane-wave PAW DFT. rev-vdW-DF2 made the structures and vibrations, from starts that learned potentials proposed, and r²SCAN+rVV10, optB88-vdW and RPBE are single points on those structures. optB88-vdW is close kin to rev-vdW-DF2, so their agreement shows little, and RPBE has no dispersion, so it binds large fragments too weakly. A star marks what is adsorbed. Each fragment is alone in its cell on a clean face, where a film that grows is crowded and rough. Energies are electronic, with no zero-point energy unless they say so. The slab is Ir72, with its lowest 36 atoms held, in a cell of 1.09 nm² by 25 Å, with a dipole correction. Its k-mesh is 2×2 shifted for structures and 3×3 shifted for energies, which are extrapolated from a Gaussian smearing of 0.2 eV. Each energy had a search for lower electronic states. rev-vdW-DF2's also tested for a magnet, and the other methods have spin only where it found one. Free molecules and solids were relaxed in rev-vdW-DF2 too, in cells and meshes of their own, and each method has one cutoff for them and the slab. Atoms count as bonded within 1.22 times the sum of their covalent radii plus 0.1 Å, and hollows of different stacking aren't told apart. Wavenumbers are with the slab held still, so by the reduced mass the stretch of a bond to one of its atoms is too low, by up to about half where that atom is much the lighter.", "search": "The learned potential PET-MAD relaxed 112 starts, which were made by docking it at random sites. It then tried 96 changes to the lowest. Another learned potential relaxed 144 more starts. DFT relaxed 4 of the proposed structures.", "known_errors": ["Against 9 binding energies of H, O and small molecules on Ru, Rh and Ir, derived from measurements, the mean absolute error was 0.33 eV (29% of the mean size) in rev-vdW-DF2, 0.49 (43%) in r²SCAN+rVV10, 0.33 (29%) in optB88-vdW and 0.29 (25%) in RPBE. In rev-vdW-DF2, all of them were too strong. RPBE's error is mostly that of NH₃ and two alkanes, which it binds too weakly or not at all. In rev-vdW-DF2, 7 differences between them of over 0.2 eV (0.61 on average) were 25% off, and 100% had the right sign. So rev-vdW-DF2 missed our pass mark (0.2 eV and 25%, with differences under 50% off and 85% right in sign). Trends between faces are barely tested. No measured case had a halogen, a precursor or a large ligand, or was on Mo or a compound.", "A random 75 early fragments were searched again, about three times as hard and from another seed. In rev-vdW-DF2 that found a state over 0.1 eV lower (3% of a mean formation energy) in 6 of them, by at most 0.8 eV. The larger ones among them had had about 50 to 65 starts on PET-MAD, where later ones have 112."], "first_starts_that_became_something_else_on_PET-MAD": {"cyclo[C(O)CCCHCHCH]* + H*": 28, "cyclo[CCCH(O)CCHCH]* + H*": 3, "CHCHCHCCCHO*": 3, "[C]1[C][CH]2[O][CH]2[CH][CH]1*": 3, "others": 9}, "formation_energy_eV": {"reaction": "H2O(g) + 6 CH4(g) → cyclo[CCCH(O)CHCHCH]* + 11 H2(g)", "rev-vdW-DF2": 5.98, "r²SCAN+rVV10": 6.56, "optB88-vdW": 6.15, "RPBE": 8.66, "range": "2.68 eV, 39% of their mean size (0.58 eV without RPBE)", "signs": "agree"}, "in_rev-vdW-DF2": {"bonded": "O to 1 Ir; C to 2 Ir (×2); C to 1 Ir (×3)", "bonds_to_the_slab_Å": {"O1–Ir(s)": [1.99], "C4–Ir(s)": [2.11, 2.13], "C5–Ir(s)": [2.01, 2.23], "C6–Ir(s)": [2.5], "C8–Ir(s)": [2.43], "C10–Ir(s)": [2.08]}, "own_bonds_Å": {"O1–C2": 1.41, "C2–C4": 1.54, "C4–C5": 1.45, "C5–C6": 1.48, "C6–C8": 1.42, "C2–C10": 1.55, "C8–C10": 1.47}, "bader_charge_e": -0.82, "bader_charges_e": {"O1": -0.92, "C2": 0.55, "C4": -0.21, "C5": -0.21, "C6": -0.07, "C8": -0.1, "C10": -0.11}, "work_function_eV": {"clean": 5.53, "with_it": 4.86}, "d_band_centre_of_the_bonded_atoms_when_clean_eV": -2.08, "largest_move_of_a_slab_atom_Å": 0.2, "wavenumbers_cm-1": "134 197 205 269 335 395 417 459 473 516 550 582 682 731 780 832 874 919 943 963 988 1038 1097 1174 1224 1243 1266 1316 1369 2847 2990 3035 3087", "poses_and_their_eV_above_it_on_the_structures_mesh": [["O to 1 Ir; C to 2 Ir (×2); C to 1 Ir (×3)", 0.0], ["O to 2 Ir; C to 2 Ir (×2); C to 1 Ir (×3)", 0.09]], "structure_Å": "O1 0.00 0.00 1.44; C2 -0.68 1.22 1.69; H3 -0.26 1.60 2.65; C4 -0.50 2.34 0.65; C5 -1.56 3.32 0.56; C6 -2.87 3.23 1.24; H7 -3.34 4.16 1.56; C8 -3.17 2.00 1.88; H9 -3.97 1.96 2.63; C10 -2.19 0.92 1.85; H11 -2.35 0.13 2.59; Ir(s) -0.60 -1.28 0.05; Ir(s) -1.31 2.13 -1.31; Ir(s) 1.13 2.97 -0.53; Ir(s) -0.97 4.80 -0.66; Ir(s) -4.80 2.14 0.08; Ir(s) -2.85 0.23 0.00"}, "run_times": ["a search for a fragment's poses with the learned potential PET-MAD (83 atoms): 859 s on 16 vCPUs (AMD EPYC).", "relaxations with a learned potential, and not DFT (83 atoms): 17 s on one shared H100.", "rev-vdW-DF2 relaxation of a slab, 5 runs (72 to 83 atoms): 37 to 301 s each on 16 vCPUs (AMD EPYC, Intel Xeon).", "rev-vdW-DF2 single point on a slab, with a search for lower electronic states, 4 runs (72 to 83 atoms): 23 to 568 s each on 16 vCPUs (AMD EPYC).", "r²SCAN+rVV10 single point on a slab, with a search for lower electronic states, 2 runs (72 to 83 atoms): 120 to 174 s each on 16 vCPUs (AMD EPYC).", "optB88-vdW single point on a slab, with a search for lower electronic states, 2 runs (72 to 83 atoms): 48 to 56 s each on 16 vCPUs (AMD EPYC).", "RPBE single point on a slab, with a search for lower electronic states, 2 runs (72 to 83 atoms): 37 to 115 s each on 16 vCPUs (AMD EPYC, Intel Xeon).", "rev-vdW-DF2 force constants of an adsorbate by finite differences in the DFT code, 2 runs (83 atoms): 610 to 1,613 s each on 16 vCPUs (AMD EPYC, Intel Xeon)."]}